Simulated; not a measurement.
{"formula": "GeAsP", "space_group": "C2", "property": "one free layer's structure and bands, and the energy to peel it off the crystal", "method": {"name": "r²SCAN+rVV10, with HSE06 for the gap that is marked so", "program": "dft", "known_error": "In our tests its exfoliation energies lay within the wide scatter of measurements for three crystals and 35% under the one measurement for a fourth, the gaps of 11 monolayers were on average a fifth narrower than tunnelling spectra give on a substrate (which itself narrows them), and the ionisation energies of three dichalcogenides were within 0.15 eV of the usual values on a substrate, so that with the narrow gaps their affinities came out 0.4 to 0.6 eV too large, while wide-gap BN's ionisation energy was 1.5 eV too small. Those tests were all without HSE06."}, "notes": ["X lies along the layer's a, and Y along its b.", "The layer's values leave out spin–orbit coupling.", "The layer was relaxed with about 14 Å of vacuum between its images, keeping its symmetry, and wasn't tested for distortions or unstable vibrations. Its cell is converged to about 0.3% by its stress, with any steps made between relaxations in fixed cells.", "The space group and the ground state are the bulk crystal's, as are the sizes of the errors in the later notes, though their warnings about the method hold for the layer too.", "The remaining notes are on the crystal's structure and ground state.", "The gap in r²SCAN+rVV10 is typically 20 to 30% too narrow, by our tests."], "caution": "Some of these results are doubtful; see the notes after them.", "structure": {"free_layer": {"layer_group_in_its_standard_setting": "p2_111", "cell": {"a": 5.036, "b": 5.041, "gamma": 90.0}, "columns": ["element", "x", "y", "height_Å"], "atoms": [["Ge", 0.0844, 0.7463, 0.0], ["Ge", 0.5844, 0.2537, 0.0], ["As", 0.7431, 0.9094, -1.54], ["As", 0.2432, 0.0906, 1.54], ["P", 0.4162, 0.5822, -1.408], ["P", 0.9162, 0.4178, 1.408]], "relaxed_in": "r²SCAN+rVV10"}, "bulk_crystal": {"cell": {"a": 12.807, "b": 5.036, "c": 5.041, "beta": 110.36}, "sites": [["Ge", "4c", 0.2499, 0, 0.246], ["As", "4c", 0.1217, 0.6594, 0.2969], ["P", "4c", 0.1329, 0.3314, 0.9783]], "relaxed_in": "r²SCAN+rVV10", "starting_structure": "a calculated one from the Alexandria database"}}, "values": {"exfoliation_energy_meV_per_Å2": 16.9, "exfoliation_energy_meV_per_atom": 72, "exfoliation_energy_from_a_better_stacking_meV_per_Å2": 24.0, "layer_band_gap_eV": 1.99, "layer_gap_is_direct": false, "layer_least_direct_gap_eV": 2.31, "layer_valence_top_at": "Y", "layer_conduction_bottom_at": "a point 0.4 of the way from Γ to S", "layer_band_gap_hse06_eV": 2.5, "layer_ionisation_energy_eV": 5.76, "layer_electron_affinity_eV": 3.77, "layer_magnetic_order": "none", "layer_thickness_between_outermost_nuclei_Å": 3.08, "layer_strain_when_freed_percent": 0.0, "layer_spacing_in_the_crystal_Å": 6.0, "shortest_contact_between_layers_Å": 3.48}, "ground_state": {"method": "r²SCAN+rVV10", "program": "dft", "energy_above_hull_meV_per_atom": 60, "magnetic_order": "none"}, "notes_on_the_results": {"notes": ["By an estimate from runs of rigid layers, the crystal would gain 7.0 meV/Å² by sliding its layers to another stacking.", "Where the edges lie is less sure than the gap, since other valleys may come close.", "In HSE06, by the DFT code, at the same positions and without spin–orbit coupling, the layer's gap is 2.50 eV, indirect by 0.33 eV. The crystal's gap in HSE06 is 2.13 eV.", "The shortest contact between the crystal's layers is As–P, which may be partly a chemical bond, unlike those in the van der Waals crystals of our tests."]}, "run_times": {"this_property": ["r²SCAN+rVV10 single point, 9 runs (6 atoms): from 8 s to 12 s (both of those: 5×5×5 k-mesh) on 4 vCPUs (AMD EPYC), summing to 85 s.", "r²SCAN+rVV10 relaxation in a fixed cell, 3 runs (6 atoms, 25 k-points, cell with vacuum): from 18 s (5 steps) to 22 s (6 steps) on 4 vCPUs (AMD EPYC), summing to 62 s.", "r²SCAN+rVV10 single point with band energies, 2 runs (6 atoms, 25 k-points, cell with vacuum): 9 s (bands at 52 k-points) and 11 s (bands at 68 k-points) on 16 vCPUs (AMD EPYC).", "r²SCAN+rVV10 single point with band energies, 4 runs (6 atoms, 25 k-points, cell with vacuum): from 10 s (bands at 11 k-points) to 28 s (bands at 49 k-points) on 4 vCPUs (AMD EPYC), summing to 73 s.", "HSE06 single point with band energies, 2 runs (6 atoms): 16 s (60 k-points, bands at 7 k-points) and 29 s (30 k-points, bands at 6 k-points) on 16 vCPUs (AMD EPYC).", "Together these used 32 vCPU-minutes."]}}